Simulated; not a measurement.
{"formula": "LaMg3Ag2", "space_group": "P6/mmm", "property": "electric field gradients and quadrupole couplings", "method": {"name": "r²SCAN", "program": "dft", "known_error": "In our tests on 74 crystals, 83 quadrupole couplings of various elements lay typically 10% from the measured ones, and within 25% four times in five, though small ones can be far off."}, "notes": ["The gradients are for atoms at rest. Vzz is the tensor's principal value of largest size. A coupling is the size of eQVzz/h, for the isotope's tabulated quadrupole moment Q (Stone, IAEA, INDC(NDS)-0833, 2021)."], "caution": "Some of these results are doubtful; see the notes after them.", "structure": {"cell": {"a": 5.919, "c": 4.578}, "sites": [["La", "1a", 0, 0, 0], ["Mg", "3g", 0.5, 0, 0.5], ["Ag", "2c", "1/3", "2/3", 0]], "relaxed_in": "r²SCAN", "starting_structure": "a calculated one from the Alexandria database"}, "values": {"sites": {"La": {"Vzz_1e21_V_per_m2": 1.5, "asymmetry": 0.0, "Vzz_axis": "along c", "isotope": "139La", "quadrupole_coupling_size_MHz": 7.49, "highest_NQR_line_MHz": 1.6}, "Mg": {"Vzz_1e21_V_per_m2": 0.74, "asymmetry": 0.49, "isotope": "25Mg", "quadrupole_coupling_size_MHz": 3.54, "highest_NQR_line_MHz": 1.02}, "Ag": {"Vzz_1e21_V_per_m2": -3.21, "asymmetry": 0.0}}}, "ground_state": {"method": "r²SCAN", "program": "dft", "energy_above_hull_meV_per_atom": 0, "magnetic_order": "none"}, "notes_on_the_results": {"notes": ["At Mg and Ag, a coarser mesh of k-points may change the gradient by up to a quarter, or by 0.04 × 10²¹ V/m² where it is small."]}, "run_times": {"this_property": ["r²SCAN single point with electric field gradients (6 atoms, 3,528 k-points): 8 s on 16 vCPUs (AMD EPYC).", "r²SCAN single point with electric field gradients (6 atoms, 1,694 k-points): 16 s on 4 vCPUs (AMD EPYC).", "Together these used 3.2 vCPU-minutes."]}}